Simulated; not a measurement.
{"formula": "AcSbO4", "space_group": "P2_1/c", "property": "relaxed structure and formation energy", "method": {"name": "r²SCAN", "program": "dft", "known_error": "On oxides and halides in our tests, it missed measured formation enthalpies by 0.07 eV per atom and volumes by 1% on average."}, "notes": ["A learned potential took the relaxation's first steps, and DFT finished it. No distortion of lower symmetry was looked for, except any that an order of spins or orbitals brings, so the crystal may be unstable against one.", "The values with spin–orbit coupling rest on a further run, with no atom moved. All the others leave it out.", "The hull is built from a list of measured and predicted phases of these elements, in the same method. Most of those were relaxed by a learned potential and then loosely by DFT, which in a few left the potential's cell as it was.", "A label such as O1 counts that element's sites, in the structure's order.", "The formation energy is relative to fcc Ac, rhombohedral Sb and O₂ molecules.", "Actinium has no stable isotope, so this crystal is radioactive.", "The gap in r²SCAN is typically 20 to 30% too narrow, by our tests."], "caution": "Some of these results are doubtful; see the notes after them.", "values": {"formation_energy_eV_per_atom": -2.596, "energy_above_hull_meV_per_atom": 0, "cohesive_energy_eV_per_atom": 5.5, "band_gap_eV": 3.49, "gap_is_direct": true, "least_direct_gap_eV": 3.49, "density_g_per_cm3": 7.33, "volume_Å3_per_atom": 15.59, "magnetic_order": "none", "formation_energy_with_spin_orbit_eV_per_atom": -2.587, "band_gap_with_spin_orbit_eV": 3.41, "least_direct_gap_with_spin_orbit_eV": 3.41, "dimensions_of_bonding": 3, "is_polar": false, "nearest_neighbours_Å": {"Sb–O": 1.93, "Ac–O": 2.48}, "neighbours": {"Ac": "8 O (6 at 2.48 to 2.64 and 2 at 3.09 to 3.12 Å)", "Sb": "6 O at 1.93 to 2.06 Å [SbO₆ octahedron, angles 78 to 102°]", "O1": "1 Sb at 1.96 Å and 3 Ac (2 at 2.64 and 1 at 3.12 Å)", "O2": "2 Sb at 2.01 and 2.06 Å (101° apart) and 2 Ac at 2.57 and 3.09 Å", "O3": "2 Sb at 1.98 and 2.04 Å (102° apart) and 1 Ac at 2.52 Å", "O4": "1 Sb at 1.93 Å and 2 Ac at 2.48 and 2.53 Å"}, "shortest_distances_of_other_pairs_Å": {"Sb–Sb": 3.12, "Ac–Sb": 3.57}, "lowest_mixture_of_other_formulas": [{"formula": "AcSb3O9", "space_group": "Cmcm", "share_of_atoms": 0.542, "formation_energy_eV_per_atom": -2.032, "structure_is_by_analogy": true}, {"formula": "Ac3SbO7", "space_group": "Cmcm", "share_of_atoms": 0.458, "formation_energy_eV_per_atom": -3.108, "structure_is_by_analogy": true}], "energy_above_that_mixture_meV_per_atom": -70}, "structure": {"cell": {"a": 5.59, "b": 5.104, "c": 13.896, "beta": 109.29}, "sites": [["Ac", "4e", 0.1526, 0.1872, 0.1615], ["Sb", "4e", 0.4152, 0.2485, 0.4317], ["O", "4e", 0.0849, 0.1343, 0.3396], ["O", "4e", 0.2644, 0.5619, 0.478], ["O", "4e", 0.3765, 0.0721, 0.5574], ["O", "4e", 0.4812, 0.1086, 0.8144]], "relaxed_in": "r²SCAN", "before_relaxation": {"source": "a guess, made by putting other elements into another crystal's structure, and relaxing or resizing it with learned potentials", "space_group": "P2_1/c", "cell": {"a": 5.541, "b": 5.135, "c": 14.062, "beta": 110.51}, "sites": [["Ac", "4e", 0.1558, 0.2085, 0.1651], ["Sb", "4e", 0.4203, 0.2492, 0.4322], ["O", "4e", 0.0883, 0.1304, 0.3345], ["O", "4e", 0.2605, 0.5654, 0.471], ["O", "4e", 0.3668, 0.072, 0.5536], ["O", "4e", 0.4987, 0.1115, 0.8174]]}}, "notes_on_the_results": {"notes": ["Through its 8 O, Ac shares edges with 3 Ac and 4 Sb, and corners with 4 Ac and 3 Sb. Through its 6 O, Sb shares edges with 4 Ac and 2 Sb, and corners with 3 Ac.", "Learned potentials relaxed some other structures of this formula and put them higher, and DFT didn't calculate them, so one may still be lower.", "No moments survive from a start with parallel spins.", "The band gap is direct, at Γ."]}, "run_times": {"relaxation_and_ground_state": ["The learned potential PET-MAD, first guess at the structure, which DFT may not use (24 atoms): 23 s on 4 vCPUs (AMD EPYC).", "r²SCAN single point, 2 runs (24 atoms): 23 s (18 k-points) and 96 s (24 k-points, spin-polarised) on 4 vCPUs (Intel Xeon).", "r²SCAN single point (24 atoms, 100 k-points): 36 s on 16 vCPUs (Intel Xeon).", "r²SCAN relaxation (24 atoms, 24 k-points, 11 steps): 1.8 min on 16 vCPUs (Intel Xeon).", "r²SCAN single point with band energies (24 atoms, 24 k-points, bands at 70 k-points): 41 s on 16 vCPUs (Intel Xeon).", "r²SCAN single point with band energies (24 atoms, 24 k-points, bands at 5 k-points): 41 s on 4 vCPUs (Intel Xeon).", "r²SCAN+SOC single point with band energies (24 atoms, 18 k-points, bands at 12 k-points): 2.9 min on 16 vCPUs (Intel Xeon).", "Together these used 1.8 vCPU-hours."]}}